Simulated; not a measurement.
{"formula": "Ba2NdCu3O6", "space_group": "P4/mmm", "property": "electron–phonon coupling and superconductivity", "method": {"name": "An attempt at harmonic phonons and their coupling to the electrons by linear response in r²SCAN, without spin–orbit coupling, and then at the isotropic Eliashberg equations, with an assumed μ* of 0.13, the conventional value (arXiv:cond-mat/9604124), which we take at the phonons' root mean square energy", "program": "our DFT code", "known_error": "In our tests on 39 superconductors it gave 0.3 to 5.5 times the measured transition temperature, and typically 1.3 times, on 20 its λ was typically 1.5 times the value inferred from experiment, and a few metals that hardly superconduct, or don't, got transitions of up to 12 K, but no crystal in those tests has 4f moments."}, "notes": ["The 4f moments of Nd, which would break the pairs and could remove any transition, are left out.", "The remaining notes are on the crystal's structure and ground state.", "Nd is calculated as trivalent, with its 4f electrons held in the core, so their moment and levels are left out. Its PAW file is pslibrary's, regenerated with an added f projector that was set by agreement with VASP.", "Without a U, r²SCAN can turn an insulating oxide or halide with moments into a metal.", "r²SCAN can give a metal moments that are too large, or that the real one lacks, and can choose the wrong order."], "caution": "Some of these results are doubtful; see the notes after them.", "values": {"electron_phonon_coupling_lambda": null, "superconducting_temperature_without_4f_moments_K": null}, "structure": {"cell": {"a": 3.889, "c": 11.931}, "sites": [["Ba", "2g", 0, 0, 0.3091], ["Nd", "1a", 0, 0, 0], ["Cu", "1d", 0.5, 0.5, 0.5], ["Cu", "2h", 0.5, 0.5, 0.1441], ["O", "2h", 0.5, 0.5, 0.3495], ["O", "4i", 0, 0.5, 0.1288]], "relaxed_in": "r²SCAN", "starting_structure": "a calculated one from the Materials Project"}, "ground_state": {"method": "r²SCAN", "program": "our DFT code", "energy_above_hull_meV_per_atom": 0, "magnetic_order_without_4f_moments": "antiferromagnetic"}, "notes_on_the_results": {"notes": ["No value is given. The ground state has moments, which a run in PBEsol didn't keep, and this calculation is of the crystal without them.", "The run's numbers follow all the same. They may be far off.", "Our DFT code relaxed the crystal again in r²SCAN, where its volume is 0.2% larger. Linear response gave its harmonic phonons and their coupling to the electrons, on a mesh that stands for a supercell 12 Å wide. The electrons' smearing of 0.4 eV, with which the phonons were calculated, can hide a weak charge-density wave. For the sums over the Fermi surface, the phonons and their coupling were interpolated onto a much denser mesh.", "Coupling: λ = 0.14, with 0.13 states per eV per atom at r²SCAN's Fermi level. The phonons that couple have a logarithmic mean of 35.2 meV and a root mean square of 44.3 meV, so λ⟨ω²⟩ = 277 meV². That product goes inversely as the mass of the atoms that move, so it weighs light atoms most, and compares the strength of scattering only between crystals of like masses. The highest phonon is 78.5 meV.", "Phonons under 39.7 meV give half of λ. By wavevector, the 32% of the zone that couples most strongly gives half. The three lowest of the 36 branches give 3%. By the atoms that move, Ba gives 0.01, Nd gives 0.01, Cu gives 0.03 and O gives 0.10.", "Transition: the isotropic Eliashberg equations give none down to 0.1 K with an assumed repulsion of μ* = 0.13, or even 0.10.", "The coupling makes the electrons 1 + λ = 1.14 times as heavy, and with that their heat capacity over the temperature is γ = 4.28 mJ/(mol K²) per formula unit. The bands alone give a plasma energy of E = 2.9 eV and a Fermi speed of v = 0.60 × 10⁶ m/s, in the mean over directions. With no isotropic transition, no gap, penetration depth or coherence length is given.", "With an eighth of the points on the mesh for the Fermi surface, λ comes out 2% higher. The full mesh's density of states is within 3% of the converged one. The phonons' own mesh wasn't refined. The phonons were calculated directly at none of the wavevectors that would double the primitive cell, so an instability there could be missed."]}, "run_times": {"this_property": ["Our DFT code, r²SCAN single point, 2 runs (12 atoms): 8 s (50 k-points) and 19 s (486 k-points) on 4 vCPUs (AMD EPYC).", "Our DFT code, r²SCAN relaxation (12 atoms, 196 k-points, 6 steps): 11 s on 16 vCPUs (AMD EPYC).", "Our DFT code, r²SCAN DFPT electron–phonon coupling with its ground state, Boltzmann resistivity and Eliashberg equations (12 atoms, 243 k-points, 9-point q-mesh, 4,608-point fine k- and q-mesh): 6.6 min on 60 vCPUs (AMD EPYC).", "Together these used 6.6 vCPU-hours."]}}